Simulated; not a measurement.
{"formula": "CaTiSiO5", "space_group": "C2/c", "property": "the elastic constants, and the bulk, shear and Young's moduli", "method": {"name": "small strains, starting from the crystal as relaxed in AM05", "program": "VASP 6.6.1", "run_in": "AM05", "as_run": ["VASP strained the relaxed crystal, in AM05."], "by_quantity": ["bulk modulus: AM05, Hill's mean"], "in_general": "The cell is strained slightly along each independent direction, its atoms are relaxed, and the elastic constants are read from the stresses, in the ground state's own method and magnetic order. The moduli are Hill's means for a dense polycrystal at 0 K. They say how a perfect crystal gives at first, and nothing of when it yields or breaks. Our DFT code, VASP or ABINIT gives the forces and stresses, and our own scripts fit the constants to them. Outside our DFT code they also relax the atoms, and they correct VASP's stress for its cutoff."}, "notes": ["VASP strained the relaxed crystal, in AM05."], "structure": {"cell": {"a": 6.596, "b": 8.683, "c": 7.059, "beta": 114.01}, "sites": [["Ca", "4e", 0, 0.3283, 0.25], ["Ti", "4a", 0, 0, 0], ["Si", "4e", 0, 0.6804, 0.25], ["O", "4e", 0, 0.0692, 0.25], ["O", "8f", 0.1003, 0.213, 0.6153], ["O", "8f", 0.1865, 0.4371, 0.909]], "relaxed_in": "AM05", "starting_structure": "a calculated one from the Materials Project"}, "values": {"bulk_modulus_in_GPa": 124, "shear_modulus_in_GPa": 73, "Young's_modulus_in_GPa": 183}, "notes_on_the_results": {"notes": ["Elastic constants in GPa (atoms relaxed under strains of about 1%, x along a and y in the plane of a and b): C₁₁ = 181, C₁₂ = 75.4, C₁₃ = 58.9, C₂₂ = 307, C₂₃ = 85.4, C₃₃ = 239, C₄₄ = 54.4, C₅₅ = 99.6, C₆₆ = 70.6, C₁₅ = 41.2, C₂₅ = 7.5, C₃₅ = −17.0, C₄₆ = 20.6.", "A polycrystal, by Hill's mean: bulk modulus 124 GPa, shear modulus 72.7 GPa, Young's modulus 183 GPa, Poisson's ratio 0.26."]}, "run_times": {"this_calculation": ["The learned potential PET-OMat, finite-difference Hessian to precondition DFT's relaxation, 9 runs (16 atoms): 9 to 15 s each on 4 vCPUs (AMD EPYC), summing to 2.1 min.", "VASP, AM05 relaxation in a fixed cell for the elastic constants, 9 runs (16 atoms, 96 k-points): from 71 s (2 steps) to 5.7 min (4 steps) on 32 vCPUs, summing to 24 min.", "Together these used 13 vCPU-hours."]}}